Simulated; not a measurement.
{"step": "CH3F* → CH3* + F*", "face": "Ru(0001)", "about": "Part of a network of reactions for the thermal atomic layer deposition of Ru on itself. The slab was cut from the crystal at rev-vdW-DF2's lattice (a = 2.711, c = 4.276 Å), and is 6.4 Å thick, with its lowest 50% of atoms held. In rev-vdW-DF2's tests of this slab with Cl, CO and an adatom, a finer k-mesh than the energies' moved an energy of adsorption by up to 0.01 eV (0.5%), a wider cell (where the site was the same) by 0.01 eV (0.6%), and more held layers by 0.07 eV (3.3%), where the percentages are of those energies' mean size.", "method": "Plane-wave PAW DFT in our DFT code. rev-vdW-DF2 made the structures and vibrations, from starts that learned potentials proposed, and r²SCAN+rVV10, optB88-vdW and RPBE are single points on those structures. optB88-vdW is close kin to rev-vdW-DF2, so their agreement shows little, and RPBE has no dispersion, so it binds large fragments too weakly. A star marks what is adsorbed. Each fragment is alone in its cell on a clean face, where a film that grows is crowded and rough. Energies are electronic, with no zero-point energy unless they say so. The slab is Ru64, with its lowest 32 atoms held, in a cell of 1.02 nm² by 25 Å, with a dipole correction. Its k-mesh is 2×2 shifted for structures and 3×3 shifted for energies, which are extrapolated from a Gaussian smearing of 0.2 eV. Each energy had a search for lower electronic states. rev-vdW-DF2's also tested for a magnet, and the other methods have spin only where it found one. Wavenumbers are with the slab held still, so by the reduced mass the stretch of a bond to one of its atoms is too low, by up to about half where that atom is much the lighter. Reactants and products are each at their lowest found, and apart, from runs that aren't among those timed here. Free molecules and solids were relaxed in rev-vdW-DF2 too, in cells and meshes of their own, and each method has one cutoff for them and the slab. Atoms count as bonded within 1.22 times the sum of their covalent radii plus 0.1 Å, and hollows of different stacking aren't told apart.", "search": "The learned potential PET-MAD began 18 scans and 40 guesses with the bonds half made, and refined the lowest, which it also tried at 24 other places. Another learned potential climbed from 32 copies of the lowest tops. DFT tried 3 of the lowest paths, and a lower one may exist. Moves between sites and conformers are taken to be faster than the step. One calculator jumped between all these structures, which is the likely cause of any warning on its trajectory's energy.", "known_errors": ["Against 15 barriers of small molecules on Ru, Rh, Ir and NiAl, derived from measurements (three are those of functionals that match molecular beams, one of them RPBE), the mean absolute error was 0.41 eV (46% of the mean size) in rev-vdW-DF2, 0.50 (55%) in r²SCAN+rVV10, 0.35 (39%) in optB88-vdW and 0.16 (18%) in RPBE. On average rev-vdW-DF2 put the 7 from the gas 0.56 eV (77%) too low, the 5 splittings on the surface 0.29 eV (31%) too low and the 3 recombinations 0.28 eV (22%) too high. In rev-vdW-DF2, 29 differences between them of over 0.2 eV (0.87 on average) were 58% off, and 86% had the right sign. So rev-vdW-DF2 missed our pass mark (0.2 eV and 25%, with differences under 50% off and 85% right in sign). RPBE met it. Trends between faces are barely tested. No measured case had a halogen, a precursor or a large ligand, or was on Mo or a silicide.", "A random 162 steps were searched again on PET-MAD alone, about three times as hard and from another seed. In rev-vdW-DF2 its top was over 0.1 eV lower (about 14% of a typical barrier) in 24, and that much higher in 11. Only 10 of the lower ones were converged saddles that lead to the products, and those were at most 0.5 eV lower.", "As a test of the program alone, VASP made r²SCAN+rVV10 single points on the same structures for 1099 steps of smaller fragments without spin. Its barriers differed from our DFT code's by a mean 0.004 eV (0.6% of their mean size), and by at most 0.03."], "outcome": "The top is a saddle that was converged on DFT's forces, with a negative curvature along its mode. DFT relaxations from its two sides gave the structures before and after it. Those could stop at 0.05 eV/Å, so either may be a shelf and no true minimum.", "top_above_the_reactants_eV": {"rev-vdW-DF2": 1.32, "r²SCAN+rVV10": 1.38, "optB88-vdW": 1.52, "RPBE": 1.58, "range": "0.26 eV, 18% of their mean size (0.20 eV without RPBE)"}, "top_above_the_free_molecule_eV": {"rev-vdW-DF2": 1.04, "r²SCAN+rVV10": 0.96, "optB88-vdW": 1.19, "RPBE": 1.73, "range": "0.77 eV, 63% of their mean size (0.23 eV without RPBE)", "signs": "agree"}, "reaction_energy_eV": {"rev-vdW-DF2": -1.24, "r²SCAN+rVV10": -1.45, "optB88-vdW": -1.12, "RPBE": -0.82, "range": "0.63 eV, 54% of their mean size (0.33 eV without RPBE)", "signs": "agree"}, "rates": {"about": "By transition-state theory, at kT/h over the highest in free energy of the top and the two sides, with no tunnelling, diffusion or count of equivalent paths. Where two fragments meet, a constant is per site, and is to be multiplied by both coverages. The adsorbate's atoms vibrate harmonically on a rigid slab, with imaginary modes and those under 50 cm⁻¹ raised to that, which understates the entropy of what is loosely bound.", "°C": [200, 300, 400], "forward": {"rev-vdW-DF2_zero_point_change_to_the_top_eV": -0.22, "rev-vdW-DF2_prefactor_over_the_top_at_300_°C_per_s": "2.9e+11", "log10_rate_constant_per_s": {"rev-vdW-DF2": [-0.2, 1.8, 3.3], "r²SCAN+rVV10": [-0.9, 1.3, 2.8], "optB88-vdW": [-2.4, 0.1, 1.8], "RPBE": [-3.1, -0.5, 1.3], "range": [2.9, 2.3, 2.0], "range_without_RPBE": [2.2, 1.7, 1.5]}}, "backward": {"rev-vdW-DF2_zero_point_change_to_the_top_eV": -0.08, "rev-vdW-DF2_prefactor_over_the_top_at_300_°C_per_s": "1.5e+13", "log10_rate_constant_per_s": {"rev-vdW-DF2": [-13.3, -8.7, -5.4], "r²SCAN+rVV10": [-16.1, -11.0, -7.4], "optB88-vdW": [-14.1, -9.4, -6.0], "RPBE": [-11.6, -7.3, -4.3], "range": [4.5, 3.7, 3.1], "range_without_RPBE": [2.8, 2.3, 2.0]}}, "from_the_gas": {"about": "Of an ideal gas that is trapped at every collision, and then either leaves or takes this step, on 15 sites a nm².", "collisions_per_site_and_s_at_10_Pa": [14000.0, 13000.0, 12000.0], "log10_chance_per_collision": {"rev-vdW-DF2": [-12.3, -10.5, -9.3], "r²SCAN+rVV10": [-11.4, -9.9, -8.7], "optB88-vdW": [-13.9, -11.9, -10.4], "RPBE": [-19.7, -16.6, -14.5], "range": [8.3, 6.7, 5.8], "range_without_RPBE": [2.5, 2.0, 1.7]}}}, "in_rev-vdW-DF2": {"apart": {"CH3F*": "no bond to the slab", "CH3*": "C to 3 Ru", "F*": "F to 3 Ru"}, "along_the_path": {"before": {"eV_against_the_top_on_the_structures_mesh": -1.18, "parting_C1–F5_Å": 1.39, "bonded": "no bond to the slab"}, "top": {"eV_against_the_top_on_the_structures_mesh": 0.0, "parting_C1–F5_Å": 1.77, "bonded": "C to 3 Ru; H to 1 Ru (×3)"}, "after": {"eV_against_the_top_on_the_structures_mesh": -2.52, "parting_C1–F5_Å": 4.06, "bonded": "C to 3 Ru; F to 3 Ru"}}, "at_the_top": {"bonds_to_the_slab_Å": {"C1–Ru(s)": [2.21, 2.22, 2.25], "H2–Ru(s)": [1.89], "H3–Ru(s)": [1.84], "H4–Ru(s)": [1.84]}, "own_bonds_Å": {"C1–H2": 1.18, "C1–H3": 1.19, "C1–H4": 1.19, "C1–F5": 1.77}, "bader_charge_e": -0.41, "bader_charges_e": {"C1": -0.13, "H2": 0.07, "H3": 0.08, "H4": 0.08, "F5": -0.52}, "work_function_eV": {"clean": 5.3, "with_it": 5.86}, "d_band_centre_of_the_bonded_atoms_when_clean_eV": -1.46, "largest_move_of_a_slab_atom_Å": 0.05, "wavenumbers_cm-1": "280i 57 63 177 330 335 429 863 912 1298 1355 1413 1967 2062 2189", "structure_Å": "C1 0.00 0.00 1.60; H2 -0.99 -0.57 1.86; H3 -0.01 1.17 1.83; H4 1.01 -0.59 1.83; F5 0.08 0.06 3.37; Ru(s) -1.40 -0.82 0.04; Ru(s) 1.35 -0.81 0.04; Ru(s) -0.02 1.56 0.04"}}, "notes": ["In RPBE the reactant lies above the free molecule at this structure, so that method's rates here mean little.", "No barrier was sought between the gas and its adsorbed state."], "run_times": ["a search for a fragment's poses with the learned potential PET-MAD (69 atoms): 153 s on 16 vCPUs (AMD EPYC).", "a search for a step's saddles with the learned potential PET-MAD (69 atoms): 2,259 s on 16 vCPUs (AMD EPYC).", "rev-vdW-DF2 search for a saddle and its ends in our DFT code, with the learned potential PET-MAD choosing the steps, 2 runs (69 atoms): 690 to 5,128 s each on 16 vCPUs (AMD EPYC).", "rev-vdW-DF2 relaxation of a slab in our DFT code (64 atoms): 29 s on 16 vCPUs (AMD EPYC).", "rev-vdW-DF2 single point on a slab in our DFT code, with a search for lower electronic states, 3 runs (64 to 69 atoms): 18 to 319 s each on 16 vCPUs (AMD EPYC).", "r²SCAN+rVV10 single point on a slab in our DFT code, with a search for lower electronic states, 2 runs (64 to 69 atoms): 115 to 239 s each on 16 vCPUs (AMD EPYC).", "optB88-vdW single point on a slab in our DFT code, with a search for lower electronic states, 2 runs (64 to 69 atoms): 35 to 81 s each on 16 vCPUs (AMD EPYC).", "RPBE single point on a slab in our DFT code, with a search for lower electronic states, 2 runs (64 to 69 atoms): 31 to 64 s each on 16 vCPUs (AMD EPYC).", "searches for saddles and their ends with a learned potential, and not DFT (69 atoms): 13 s on one shared H100.", "rev-vdW-DF2 force constants of an adsorbate by finite differences in our DFT code (69 atoms): 643 s on 16 vCPUs (AMD EPYC)."]}